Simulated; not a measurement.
{"formula": "ScCo2Si3", "space_group": "C2/m", "property": "Bader charges", "method": {"name": "r²SCAN, with Bader's analysis of the density", "program": "our DFT code", "known_error": "In our tests on over 100 crystals, our DFT code's and VASP's mean charges of an element differed by 0.01 e in the median, and by about 0.3 e at most, in perchlorates, where our DFT code's match a calculation with all the electrons."}, "notes": ["Sites are numbered by element in the order of the structure's list, and are given only where an element's atoms differ by 0.05 e or more.", "A Bader charge is not an oxidation state: in a salt it's usually smaller, and in an alloy it also counts how the atoms share the space.", "Our own script averages the atoms' charges, and gives any maximum of the density on a bond between two like atoms of a non-metal or metalloid to those atoms.", "Electrons between the atoms, as in an electride, count as an atom's unless the density has a maximum there.", "The remaining notes are on the crystal's structure and ground state.", "r²SCAN puts the magnetic metals Cr, Fe and Co too low in energy beside many of their compounds, so one that has been made can seem unstable, most of all where that element is among its competing phases."], "values": {"mean_charges_e": {"Sc": 1.62, "Co": -0.88, "Si": 0.05}, "charges_of_unlike_sites_e": {"Co1": -0.58, "Co2": -0.94, "Co3": -1.11, "Si1": 0.04, "Si2": 0.24, "Si3": 0.05, "Si4": -0.16, "Si5": 0.05}, "mean_basin_volumes_Å3": {"Sc": 10.6, "Co": 13.8, "Si": 13.6}}, "structure": {"cell": {"a": 14.921, "b": 3.654, "c": 8.958, "beta": 103.96}, "sites": [["Sc", "2a", 0, 0, 0], ["Sc", "4i", 0.1467, 0, 0.6987], ["Co", "4i", 0.2088, 0, 0.0855], ["Co", "4i", 0.3552, 0, 0.5579], ["Co", "4i", 0.4955, 0, 0.2369], ["Si", "2d", 0, 0.5, 0.5], ["Si", "4i", 0.053, 0, 0.3599], ["Si", "4i", 0.2262, 0, 0.3686], ["Si", "4i", 0.3581, 0, 0.0729], ["Si", "4i", 0.3595, 0, 0.8113]], "relaxed_in": "r²SCAN", "starting_structure": "a calculated one from the Alexandria database"}, "ground_state": {"method": "r²SCAN", "program": "our DFT code", "energy_above_hull_meV_per_atom": 54, "magnetic_order": "none"}, "run_times": {"this_property": ["Our DFT code, r²SCAN single point with Bader charges (18 atoms, 432 k-points): 52 s on 16 vCPUs (Intel Xeon)."]}}